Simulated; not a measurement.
{"formula": "Cs2AgBiBr6", "space_group": "Fm-3m", "property": "relaxed structure and ground state", "method": {"name": "r²SCAN0", "program": "dft", "in_general": "The crystal is relaxed with density functional theory in a plane-wave PAW code, using r²SCAN0, a hybrid of r²SCAN with a quarter of exact exchange, with spin. DFT starts from a learned potential's guess (PET-MAD or PET-OMat) where that lies near the starting structure, and from the starting structure too where the guess goes far. A few collinear magnetic orders are tried wherever a moment survives, and the relaxation keeps the starting symmetry unless such an order lowers it. All this is at 0 K, for perfectly ordered crystals, without zero-point energy, spin–orbit coupling, a Hubbard U or long-range dispersion forces. Here r²SCAN relaxes each crystal first and searches its magnetic orders. r²SCAN0 then relaxes it again on a coarser k-mesh, and its energy is corrected to the usual mesh by the change that r²SCAN shows between the two. In HSE06, where we tested it, that leaves an error of about 2 meV per atom in an insulator, and up to 20 in a metal. Where both functionals give a crystal no moments and a gap of over 0.15 eV, and r²SCAN shows that the coarser mesh displaces its structure, that is corrected in the same way.", "caveats": ["Spin–orbit coupling, which is left out, may narrow this gap. In our tests on 266 insulators with bismuth, pooled over methods from PBE and r²SCAN to hybrids and G₀W₀, it took 0.45 eV off the gap in the median, and up to 1.7."]}, "values": {"volume_Å3_per_atom": 36.33, "density_g_per_cm3": 4.85, "formation_energy_eV_per_atom": -1.359, "band_gap_eV": 3.07, "least_direct_gap_eV": 4.17, "magnetic_order": "none"}, "structure": {"cell": {"a": 11.327}, "sites": [["Cs", "8c", 0.25, 0.25, 0.25], ["Ag", "4a", 0, 0, 0], ["Bi", "4b", 0.5, 0.5, 0.5], ["Br", "24e", 0.2495, 0, 0]], "relaxed_in": "r²SCAN0", "starting_structure": "a calculated one from the Materials Project", "before_relaxation": {"space_group": "Fm-3m", "cell": {"a": 11.488}, "sites": [["Cs", "8c", 0.25, 0.25, 0.25], ["Ag", "4a", 0, 0, 0], ["Bi", "4b", 0.5, 0.5, 0.5], ["Br", "24e", 0.2492, 0, 0]]}}, "notes_on_the_results": {"notes": ["Relaxed Cs₂AgBiBr₆: space group Fm-3m, 10 atoms in the primitive cell, 36.33 Å³ per atom, 4.85 g/cm³", "Neighbours: Cs has 12 Br at 4.00 Å [CsBr₁₂ cuboctahedron]. Ag has 6 Br at 2.83 Å [AgBr₆ octahedron]. Bi has 6 Br at 2.84 Å [BiBr₆ octahedron]. Br has 1 Ag at 2.83 Å, 1 Bi at 2.84 Å (Ag–Br–Bi 180°) and 4 Cs at 4.00 Å.", "Formation energy: −1.359 eV per atom, from bcc Cs (space group Im-3m), fcc Ag (space group Fm-3m), rhombohedral Bi (space group R-3m) and solid Br₂ (space group Cmce).", "Magnetism: no moments.", "r²SCAN had relaxed the crystal to 36.50 Å³ per atom.", "Band gap (r²SCAN0): 3.07 eV, indirect, from X to L. The least direct gap is 4.17 eV, at a point near k = (0.74, 0.46, 0.3). Spin–orbit coupling, which is left out, may narrow this gap. In our tests on 266 insulators with bismuth, pooled over methods from PBE and r²SCAN to hybrids and G₀W₀, it took 0.45 eV off the gap in the median, and up to 1.7. On this structure r²SCAN's gap is 1.70 eV, and its least direct gap is 2.73 eV. Here k is in the reciprocal axes of the conventional cell."]}, "run_times": {"this_calculation": ["r²SCAN single point, 3 runs (10 atoms): from 4 s (16 k-points) to 14 s (3×3×3 k-mesh, spin-polarised) on 4 vCPUs (Intel Xeon), summing to 25 s.", "r²SCAN relaxation, 2 runs (10 atoms): 16 s (3×3×3 k-mesh, 4 steps) and 23 s (5×5×5 k-mesh, 2 steps) on 4 vCPUs (Intel Xeon).", "r²SCAN0 relaxation (10 atoms, 16 k-points, 4 steps): 64 s on 16 vCPUs (Intel Xeon).", "r²SCAN single point with band energies, 3 runs (10 atoms, 3×3×3 k-mesh): from 13 s (bands at 22 k-points) to 31 s (bands at 31 k-points) on 4 vCPUs (Intel Xeon), summing to 66 s.", "r²SCAN0 single point with band energies (10 atoms, 3×3×3 k-mesh, bands at 3 k-points): 37 s on 16 vCPUs (Intel Xeon).", "Together these used 36 vCPU-minutes."]}}